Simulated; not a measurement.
{"formula": "Ba8Sb", "space_group": "I4/mmm", "property": "Bader charges", "method": {"name": "r²SCAN, with Bader's analysis of the density", "program": "our DFT code", "known_error": "In our tests on over 100 crystals, our DFT code's and VASP's mean charges of an element differed by 0.01 e in the median, and by about 0.3 e at most, in perchlorates, where our DFT code's match a calculation with all the electrons."}, "notes": ["Sites are numbered by element in the order of the structure's list, and are given only where an element's atoms differ by 0.05 e or more.", "A Bader charge is not an oxidation state: in a salt it's usually smaller, and in an alloy it also counts how the atoms share the space.", "Our own script averages the atoms' charges, and gives any maximum of the density on a bond between two like atoms of a non-metal or metalloid to those atoms.", "The values leave out spin–orbit coupling."], "caution": "Some of these results are doubtful; see the notes after them.", "values": {"mean_charges_e": null}, "structure": {"cell": {"a": 14.534, "c": 4.861}, "sites": [["Ba", "8h", 0.3609, 0.3609, 0], ["Ba", "8i", 0.3361, 0, 0], ["Sb", "2a", 0, 0, 0]], "relaxed_in": "r²SCAN", "starting_structure": "a calculated one from the Alexandria database"}, "ground_state": {"method": "r²SCAN", "program": "our DFT code", "energy_above_hull_meV_per_atom": 93, "magnetic_order": "antiferromagnetic"}, "notes_on_the_results": {"notes": ["A run for this analysis departs from the ground state's: a moment differs by 0.22 μB. So one of the two isn't converged, or they are in different states. For that reason its figures, which follow, don't count as the crystal's values.", "Bader charges, in e, as each element's mean: Ba +0.26 and Sb −2.05.", "Where an element's atoms differ, their charges by site are: Ba1 +0.52 and Ba2 −0.01.", "The atoms' regions have mean volumes, in Å³, of: Ba 56.1 and Sb 64.5.", "The remaining notes are on the crystal's structure and ground state.", "Only some starts reach its moments, and DFT often gives such a metal moments that the real one lacks, so this one's may not be real.", "In its magnetic order, a distortion strains the crystal by up to 0.7% and shifts atoms by up to 0.04 Å, which is averaged out in the structure that is given."]}, "run_times": {"this_property": ["Our DFT code, r²SCAN single point with Bader charges (18 atoms, 96 k-points, spin-polarised): 9.3 min on 16 vCPUs (Intel Xeon)."]}}